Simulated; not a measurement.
{"formula": "C6H6CuIN2O", "space_group": "P2_1/c", "property": "refractive index and optical absorption", "method": {"name": "r²SCAN+rVV10 by independent particles, moved to HSE06's gap, without excitons, local fields, phonons or spin–orbit coupling", "program": "dft", "known_error": "In our tests on 54 crystals with direct gaps over 1.2 eV, it missed the refractive index measured below the gap by 3% on average, while Abbe numbers were about a quarter too high, and absorption near the edge was often only half the measured."}, "notes": ["Local fields would lower the index and the absorption most for light polarised perpendicular to its chains. If p, d or f levels of I form a band edge, spin–orbit coupling mixes them, which can brighten a weak or forbidden transition, though not one that parity forbids, and can shrink the spread between polarisations.", "The onsets share the error of HSE06's gap. In our tests on 80 compounds of Cu or Ag, HSE06 missed the measured gap by 0.35 eV on average, and was usually too narrow.", "Coordinates of k are in the reciprocal axes of the conventional cell.", "The remaining notes are on the crystal's structure and ground state.", "Another structure of this formula may hold other molecules, as an isomer does, and then isn't a form of the same compound.", "r²SCAN binds monovalent Cu in halides too weakly against divalent Cu and the metal, by 0.3 to 0.5 eV for each Cu atom in our tests against measurement. So it makes the real CuCl, CuBr and CuI unstable, and halides with less Cu too stable.", "r²SCAN+rVV10 puts Cu's and Ag's filled d levels too high, so such a compound's gap is typically 0.6 to 1.1 eV too narrow, and can close."], "caution": "Some of these results are doubtful; see the notes after them.", "values": {"refractive_index_at_long_wavelengths": 1.88, "electronic_permittivity": 3.54, "refractive_index_at_589_nm": 1.96, "refractive_index_at_589_nm_by_polarisation": {"along b": 1.81, "at 30° from c": 2.03, "at 12° from a": 2.05}, "birefringence_at_long_wavelengths": 0.198, "birefringence_at_589_nm": 0.24, "abbe_number": null, "onset_of_direct_absorption_at_1_per_μm_eV": 2.86, "onset_above_band_gap_eV": 0.46, "onset_of_direct_absorption_at_10_per_μm_eV": 3.53, "direct_absorption_at_589_nm_per_μm": 0, "efficiency_of_an_ideal_solar_cell_0.5_μm_thick_by_direct_absorption_percent": 9.2}, "structure": {"cell": {"a": 13.383, "b": 3.98, "c": 16.31, "beta": 108.42}, "sites": [["Cu", "4e", 0.0683, 0.0362, 0.2536], ["C", "4e", 0.1495, 0.214, 0.6203], ["C", "4e", 0.2202, 0.1307, 0.5775], ["C", "4e", 0.2786, 0.0192, 0.2285], ["C", "4e", 0.325, 0.2286, 0.6124], ["C", "4e", 0.3547, 0.097, 0.1904], ["C", "4e", 0.4052, 0.1389, 0.5696], ["O", "4e", 0.4981, 0.0921, 0.6136], ["N", "4e", 0.177, 0.1098, 0.1942], ["N", "4e", 0.3695, 0.1077, 0.4836], ["H", "4e", 0.0676, 0.1384, 0.5952], ["H", "4e", 0.193, -0.0171, 0.5189], ["H", "4e", 0.2987, 0.6228, 0.7883], ["H", "4e", 0.2952, 0.3237, 0.95], ["H", "4e", 0.419, 0.0419, 0.4492], ["H", "4e", 0.4355, 0.0196, 0.2211], ["I", "4e", 0.1146, 0.5507, 0.3658]], "relaxed_in": "r²SCAN+rVV10", "starting_structure": "a measured one from the Crystallography Open Database"}, "ground_state": {"method": "r²SCAN+rVV10", "program": "dft", "energy_above_hull_meV_per_atom": 186, "magnetic_order": "none"}, "notes_on_the_results": {"notes": ["Every transition is moved up by 0.95 eV, which makes the least direct gap 2.40 eV, as in HSE06. That is also its band gap.", "The transition across r²SCAN+rVV10's least direct gap, at the zone-boundary point k = (0.5, 0, 0), is weak: its Kane energy 2|p|²/m is 0.05 eV, as a mean over polarisations. That is summed over the 2 transitions within about 0.03 eV of the lowest. The first transition at that point whose mean Kane energy is 1 eV or more lies 2.61 eV higher.", "Direct absorption that is under 1 per μm, but can still matter in a thick piece, begins at the least direct gap of 2.40 eV.", "Some polarisation reaches 1 per μm at 2.42 eV, and at 2.91 eV all of them do, a spread of 0.50 eV. The first polarisation lies nearly perpendicular to the ab plane and the last along b, 90° apart. In between, the strongest absorption falls back to 0.86 per μm, at 2.66 eV.", "Up to 9 eV, the mean ε₂, smoothed by 0.1 eV, has 5 peaks, of which the lowest in energy and the most prominent are 1.6 at 3.6 eV, 4.6 at 5.5 eV, 5.5 at 6.4 eV and 3.5 at 8.6 eV.", "The mean index rises by 0.0754 from 656 to 486 nm, for an Abbe number of 12.8, which doesn't count, since the crystal absorbs at or near those wavelengths.", "Sunlight (AM1.5G) offers 7.5 mA/cm² above the band gap of 2.40 eV, of which a film 500 nm thick on a mirror, with no reflection at its front, absorbs 4.8. With only the radiative loss of a perfect absorber with that gap, a film's efficiency would be 9.2%.", "Spin–orbit coupling, which is left out, narrows the least direct gap by 0.07 eV, and may move the onsets by as much.", "The remaining notes are on the crystal's structure and ground state.", "Its volume ends 6% smaller than in the measured structure from which it began. The calculation leaves out thermal and zero-point expansion.", "Another structure of this formula, a measured one (COD 7110881) in space group P2_1/c too but with its atoms arranged differently, lies 130 meV per atom above the crystal."]}, "run_times": {"this_property": ["HSE06 single point with band energies (68 atoms, 15 k-points, bands at 7 k-points): 92 s on 32 vCPUs (Intel Xeon).", "r²SCAN+rVV10 single point with independent-particle optics (68 atoms, 24 k-points, 12-point k-mesh for the optics, 349 bands, k·p interpolation between the k-points): 90 s on 16 vCPUs (Intel Xeon).", "r²SCAN+rVV10 single point with independent-particle optics (68 atoms, 24 k-points, 1 k-point for the optics, 84 empty bands): 32 s on 16 vCPUs (AMD EPYC).", "Together these used 82 vCPU-minutes."]}}